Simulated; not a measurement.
{"series": "O on As in InAs", "what_changes": "the dopant's concentration, and with it the shape of its ordered array", "about": "These values are gathered from the members' own records, and the series may have further members that aren't given here. A pair of members is compared in the methods that have both. The methods disagree on it if two put it in opposite orders, each by more than any stated margin, and it's otherwise too close to tell if one is within that margin. Signs are counted likewise. A percentage is null where the mean size is within the margin. Agreement between methods doesn't show that they're right.", "quantities": [{"quantity": "the lattice's mean linear strain over the dopants' density, in Å³", "methods_and_checks": ["r²SCAN in VASP 6.6.1 (our patched build): the stress of an ordered supercell, relaxed at the undoped lattice, over the host's stiffness. Against measured lattices, for 17 dopants in Si, Ge, diamond, GaAs, GaSb and two oxides, the median error in the strain over the dopants' density was 0.25 Å³, or 9%, with every sign right, which passed our check. In those oxides, Nb's in SrTiO₃ was 1% too large, and Sn's in In₂O₃ 37% too small. It has no layered host."], "members": [{"member": "1.56% of the As sites (2.8×10²⁰ cm⁻³)", "note": "In r²SCAN, TASK and LAK its carriers are neither clearly free nor clearly bound. In r²SCAN, TASK and LAK a band edge isn't well defined.", "r²SCAN": -7.77}, {"member": "3.12% of the As sites (5.6×10²⁰ cm⁻³)", "note": "In HSE06, r²SCAN, TASK and LAK its carriers are neither clearly free nor clearly bound. In HSE06, r²SCAN, TASK and LAK a band edge isn't well defined.", "r²SCAN": -8.03}, {"member": "3.7% of the As sites (6.6×10²⁰ cm⁻³)", "note": "In HSE06, r²SCAN, TASK and LAK its carriers are neither clearly free nor clearly bound. In HSE06, r²SCAN, TASK and LAK a band edge isn't well defined.", "r²SCAN": -7.86}, {"member": "6.25% of the As sites (1.1×10²¹ cm⁻³)", "note": "In HSE06, r²SCAN, TASK and LAK its carriers are neither clearly free nor clearly bound. In HSE06, r²SCAN, TASK and LAK a band edge isn't well defined.", "r²SCAN": -8.0}]}]}